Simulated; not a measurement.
{"material": "amorphous SiO₂/largely crystalline HfO₂ with an oxide layer of 75% Ga and 25% Ge", "family": "dipole layers between amorphous silica and largely crystalline hafnia", "design": {"dopant": "Ge", "codopant": "Ga", "share": 75}, "added_cations_1e14_per_cm2": {"Ga": 5.44, "Ge": 1.81}, "method": "Learned potentials made this structure. NEP89 quenched the two films, and PET-MAD relaxed them, and then, with every mass set to 25 u, melted the middle of the stack at 5000 K, held it at 3200 K for 4.5 ps, cooled it to 1400 K in 9 ps and then to 100 K, and relaxed it. r²SCAN at 500 eV (PAW, Γ point, dipole correction) then relaxed it for up to 12 steps, towards 0.12 eV/Å. Atoms tagged 0 stayed where the potentials put them, and those tagged 2 moved as one body. The undoped stacks' and crystalline oxides' values were calculated beforehand in the DFT code, with the same PAW files. A threshold shift is the vacuum step of a blank, which is the same stack with a layer of HfO₂, less this stack's.", "check_against_measurements": "This method missed its check: for six elements, differences between mean shifts were 0.32 V off, where 0.25 was allowed and predicting no change gives 0.44. That supports a large change's direction, and not its size. The other quantities are unchecked. No measured shift was compared for Ga. No measured shift was compared for Ge.", "limits": "There is no silicon channel, gate metal or fixed charge, and the layer was put at the interface by hand. The potentials have no explicit long-range electrostatics. PET-MAD's energies favour large dipoles more than r²SCAN's do, so it probably exaggerates differences between layers. The slab's free faces can set its gap. The melt's height is fixed by an assumed volume for each oxide, which the added thickness mostly repeats.", "note": "This is one small glass. Its step scatters from glass to glass by 0.6 to 1.2 V, depending on the layer, so only the mean of many is a prediction. A state's shares are as the DFT code divides it among the atoms, and another division would give other shares.", "zero_of_the_shifts": "The blank only adds HfO₂ to HfO₂, which should shift nothing, yet its vacuum step lies 0.26 ± 0.05 V from that of the stack with no layer, for an unknown cause. So the zero of these shifts is unsure by about that much, and those from the blank were mostly more negative than the measured ones.", "threshold_shift_of_all_cells_V": {"mean": 0.175, "standard_error": 0.072, "cells": 128, "mean_from_the_stack_with_no_layer": 0.44}, "r2SCAN": {"vacuum_step_hafnia_less_silica_eV": -2.32, "slab_gap_eV": 3.424, "highest_filled_state_shares": {"O": 0.94, "Si": 0.0, "Hf": 0.03, "Ga": 0.01, "Ge": 0.02}, "lowest_empty_state_shares": {"O": 0.44, "Si": 0.0, "Hf": 0.56, "Ga": 0.0, "Ge": 0.0}, "threshold_shift_V": 0.543, "largest_force_left_eV_per_angstrom": 0.046, "dopants": {"Ga": {"effective_coordination_number": 4.15, "oxygen_bond_angstrom": 1.868, "share_of_its_oxygens_on_Si": 0.41, "share_of_its_oxygens_on_Hf": 0.64}, "Ge": {"effective_coordination_number": 3.97, "oxygen_bond_angstrom": 1.745, "share_of_its_oxygens_on_Si": 0.38, "share_of_its_oxygens_on_Hf": 0.38}}, "Si_O_Si_bridges": 41, "oxygens_on_one_Si": 14, "O_O_bonds": 0}, "structure_from_the_learned_potentials": {"cell_angstrom": [10.5, 10.5, 29.0], "elements": "O O Si O Si Si Si O O O O Si O O O O O O O Si O Si O Si O Si Si O O Si O Si O O O O O Si O O Si O Si Si O O Si O O O O Si Si O O O Si O Si O O O O O O O O Si O Si Si O O O O O Hf O O Hf Hf Hf O O Hf O O O O O Hf O O Hf Hf Hf Hf O O O O O Hf O Hf O O O Hf O O O O O O O Hf Hf Hf Hf Hf O Hf Hf O O O O O O Hf O O Hf O O O Hf O O Hf O O O O O O O O Ga O Ga Ga Ga O O O O Ga O O O Ga Ge Ge", "tags": "101011100100100101101010100100100100001110111010000001001110011101100010112121111111211222211212121111211221211222221111112121111111211112211111111111111111111111111", "positions_angstrom": [[3.647, 1.253, 9.893], [4.858, 1.587, 7.578], [5.127, 7.038, 9.393], [4.294, 5.002, 6.656], [0.291, 3.76, 11.716], [3.144, 2.988, 12.635], [2.648, 7.628, 13.854], [9.667, 4.363, 6.06], [8.791, 8.791, 8.204], [1.671, 3.011, 11.955], [9.619, 6.216, 7.724], [8.195, 3.984, 6.681], [4.711, 6.316, 10.753], [8.882, 0.385, 5.109], [7.023, 5.058, 6.325], [10.027, 3.178, 10.402], [2.601, 3.229, 5.845], [1.899, 3.944, 16.442], [7.523, 2.585, 10.452], [2.325, 1.642, 5.945], [9.774, 8.539, 15.154], [7.65, 1.052, 5.955], [1.845, 10.442, 11.194], [9.894, 7.629, 8.46], [4.377, 9.655, 11.41], [5.708, 5.776, 6.913], [1.197, 8.036, 6.184], [8.887, 6.491, 12.669], [0.794, 8.129, 7.782], [0.125, 5.529, 6.63], [5.968, 8.371, 9.723], [8.999, 10.402, 8.21], [2.305, 1.253, 7.548], [5.955, 5.379, 13.032], [0.942, 1.291, 5.203], [7.701, 0.554, 7.507], [5.988, 5.991, 8.501], [3.509, 1.893, 8.455], [6.712, 0.104, 10.865], [6.542, 8.312, 12.249], [4.555, 5.639, 12.203], [0.524, 9.231, 5.332], [5.922, 9.225, 11.107], [3.388, 0.419, 11.249], [0.406, 5.377, 11.466], [8.339, 3.732, 8.278], [9.966, 7.4, 16.259], [3.242, 3.494, 8.465], [4.696, 9.592, 7.021], [5.389, 7.23, 6.251], [7.774, 2.646, 5.902], [4.857, 0.524, 6.32], [4.173, 8.086, 6.929], [8.408, 5.187, 10.487], [3.883, 7.493, 8.423], [3.593, 0.827, 5.336], [8.552, 3.686, 9.864], [2.311, 1.144, 15.884], [9.527, 6.192, 11.14], [1.544, 5.079, 7.29], [6.196, 0.616, 5.422], [9.898, 3.704, 13.102], [3.749, 6.667, 13.13], [9.885, 7.352, 10.076], [0.556, 6.672, 5.564], [9.041, 0.499, 9.735], [6.689, 4.742, 17.27], [10.387, 0.167, 5.689], [2.803, 8.039, 6.068], [2.924, 4.26, 7.06], [7.994, 1.066, 10.877], [10.269, 0.291, 7.3], [4.901, 2.704, 20.76], [6.843, 1.799, 17.501], [6.032, 4.468, 22.067], [7.839, 10.114, 16.986], [1.757, 6.214, 23.044], [4.987, 6.19, 20.818], [0.629, 0.142, 13.824], [1.365, 6.179, 19.114], [4.904, 6.236, 17.961], [6.137, 4.541, 15.264], [6.349, 2.55, 14.555], [8.424, 8.044, 21.03], [9.442, 0.966, 22.822], [4.569, 2.945, 16.506], [2.447, 9.706, 21.033], [6.03, 0.968, 22.074], [8.228, 2.716, 23.168], [3.087, 7.966, 23.005], [6.92, 6.22, 21.449], [9.756, 9.742, 18.829], [2.794, 9.539, 17.786], [1.758, 9.712, 23.047], [4.065, 7.915, 21.232], [6.921, 2.717, 21.449], [0.463, 2.71, 19.946], [8.226, 6.21, 23.164], [6.922, 9.953, 19.407], [0.604, 7.864, 19.998], [8.48, 1.042, 20.98], [4.972, 10.42, 16.483], [9.444, 4.466, 22.809], [2.821, 6.296, 17.764], [4.94, 9.573, 18.406], [3.083, 0.964, 22.995], [0.006, 2.708, 22.106], [5.818, 8.003, 17.328], [6.921, 9.718, 21.452], [8.542, 4.386, 21.004], [2.51, 6.22, 21.061], [8.226, 9.712, 23.175], [0.005, 6.214, 22.108], [0.004, 9.712, 22.117], [6.03, 7.968, 22.076], [0.718, 4.461, 23.882], [4.016, 4.479, 21.144], [3.993, 0.963, 21.173], [6.679, 0.826, 15.698], [8.191, 4.523, 18.72], [5.222, 2.711, 18.414], [1.458, 4.252, 19.448], [9.443, 7.966, 22.818], [9.173, 7.72, 19.082], [3.085, 4.468, 22.994], [1.184, 1.054, 19.351], [9.652, 9.317, 12.178], [4.321, 1.018, 19.015], [7.005, 6.721, 15.008], [7.317, 6.28, 19.44], [9.186, 10.098, 13.999], [4.909, 9.7, 20.737], [0.717, 0.966, 23.891], [8.3, 0.695, 18.558], [1.64, 8.097, 12.677], [9.377, 2.707, 18.694], [6.94, 3.137, 19.507], [1.756, 2.713, 23.042], [0.716, 7.96, 23.889], [8.528, 7.496, 17.146], [1.316, 9.617, 19.146], [4.172, 7.852, 19.18], [0.472, 7.636, 17.536], [2.426, 2.631, 21.192], [3.278, 8.875, 14.656], [8.039, 4.307, 14.587], [8.657, 1.322, 15.028], [3.954, 4.173, 11.904], [9.833, 5.751, 18.898], [7.044, 6.925, 13.21], [3.219, 3.394, 14.19], [9.484, 5.298, 14.084], [7.168, 8.304, 16.066], [3.172, 10.067, 15.985], [8.466, 1.252, 12.444], [3.703, 1.484, 12.447], [4.525, 5.654, 16.019], [7.164, 9.59, 14.66], [8.247, 2.616, 13.782], [4.421, 4.498, 19.003], [1.857, 6.648, 14.865], [10.035, 5.898, 15.668], [2.616, 5.567, 16.048], [2.942, 2.72, 15.805], [0.867, 9.642, 12.404]]}, "structure_after_r2SCAN": {"cell_angstrom": [10.5, 10.5, 29.0], "elements": "O O Si O Si Si Si O O O O Si O O O O O O O Si O Si O Si O Si Si O O Si O Si O O O O O Si O O Si O Si Si O O Si O O O O Si Si O O O Si O Si O O O O O O O O Si O Si Si O O O O O Hf O O Hf Hf Hf O O Hf O O O O O Hf O O Hf Hf Hf Hf O O O O O Hf O Hf O O O Hf O O O O O O O Hf Hf Hf Hf Hf O Hf Hf O O O O O O Hf O O Hf O O O Hf O O Hf O O O O O O O O Ga O Ga Ga Ga O O O O Ga O O O Ga Ge Ge", "tags": "101011100100100101101010100100100100001110111010000001001110011101100010112121111111211222211212121111211221211222221111112121111111211112211111111111111111111111111", "positions_angstrom": [[3.673, 1.256, 9.885], [4.858, 1.587, 7.578], [5.144, 7.062, 9.368], [4.294, 5.002, 6.656], [0.302, 3.769, 11.697], [3.208, 2.982, 12.518], [2.686, 7.609, 13.734], [9.667, 4.363, 6.06], [8.791, 8.791, 8.204], [1.686, 3.041, 11.967], [9.619, 6.216, 7.724], [8.195, 3.984, 6.681], [4.732, 6.369, 10.741], [8.882, 0.385, 5.109], [7.023, 5.058, 6.325], [10.056, 3.186, 10.375], [2.601, 3.229, 5.845], [1.929, 3.948, 16.222], [7.549, 2.584, 10.464], [2.325, 1.642, 5.945], [9.846, 8.524, 15.054], [7.65, 1.052, 5.955], [1.857, 10.401, 11.101], [9.894, 7.629, 8.46], [4.39, 9.631, 11.356], [5.708, 5.776, 6.913], [1.197, 8.036, 6.184], [8.874, 6.477, 12.65], [0.794, 8.129, 7.782], [0.125, 5.529, 6.63], [6.002, 8.393, 9.665], [8.999, 10.402, 8.21], [2.305, 1.253, 7.548], [5.95, 5.332, 12.976], [0.942, 1.291, 5.203], [7.701, 0.554, 7.507], [5.988, 5.991, 8.501], [3.509, 1.893, 8.455], [6.737, 0.104, 10.89], [6.526, 8.276, 12.192], [4.564, 5.572, 12.116], [0.524, 9.231, 5.332], [5.939, 9.221, 11.062], [3.393, 0.383, 11.202], [0.412, 5.384, 11.463], [8.339, 3.732, 8.278], [10.04, 7.393, 16.153], [3.242, 3.494, 8.465], [4.696, 9.592, 7.021], [5.389, 7.23, 6.251], [7.774, 2.646, 5.902], [4.857, 0.524, 6.32], [4.173, 8.086, 6.929], [8.42, 5.181, 10.48], [3.883, 7.493, 8.423], [3.593, 0.827, 5.336], [8.569, 3.682, 9.856], [2.399, 1.161, 15.667], [9.533, 6.193, 11.13], [1.544, 5.079, 7.29], [6.196, 0.616, 5.422], [9.886, 3.698, 13.068], [3.677, 6.489, 13.086], [9.895, 7.348, 10.07], [0.556, 6.672, 5.564], [9.062, 0.505, 9.724], [6.69, 4.653, 17.152], [10.387, 0.167, 5.689], [2.803, 8.039, 6.068], [2.924, 4.26, 7.06], [8.022, 1.06, 10.865], [10.269, 0.291, 7.3], [4.864, 2.647, 20.616], [6.847, 1.737, 17.338], [5.987, 4.411, 21.901], [7.834, 10.041, 16.858], [1.712, 6.157, 22.878], [4.937, 6.146, 20.66], [0.73, 0.056, 13.75], [1.344, 6.117, 19.011], [4.94, 6.201, 17.873], [6.096, 4.458, 15.151], [6.393, 2.474, 14.392], [8.368, 7.975, 20.874], [9.397, 0.908, 22.656], [4.632, 2.952, 16.336], [2.414, 9.643, 20.858], [5.985, 0.91, 21.908], [8.183, 2.658, 23.002], [3.042, 7.909, 22.839], [6.875, 6.163, 21.283], [9.751, 9.71, 18.699], [2.817, 9.506, 17.542], [1.712, 9.654, 22.882], [4.024, 7.883, 21.07], [6.876, 2.659, 21.283], [0.512, 2.597, 19.766], [8.181, 6.153, 22.998], [6.915, 9.897, 19.256], [0.577, 7.827, 19.886], [8.438, 0.978, 20.823], [4.999, 10.384, 16.3], [9.399, 4.409, 22.643], [2.822, 6.219, 17.702], [4.921, 9.533, 18.214], [3.038, 0.906, 22.829], [-0.04, 2.65, 21.94], [5.844, 7.964, 17.207], [6.875, 9.66, 21.286], [8.471, 4.375, 20.85], [2.461, 6.155, 20.903], [8.181, 9.654, 23.009], [-0.04, 6.156, 21.942], [-0.041, 9.654, 21.951], [5.985, 7.91, 21.91], [0.672, 4.404, 23.716], [3.99, 4.425, 20.978], [3.951, 0.903, 21.0], [6.707, 0.77, 15.533], [8.194, 4.467, 18.581], [5.238, 2.668, 18.251], [1.446, 4.178, 19.295], [9.397, 7.909, 22.652], [9.172, 7.706, 18.96], [3.04, 4.41, 22.828], [1.244, 0.967, 19.117], [9.687, 9.294, 12.086], [4.336, 0.976, 18.848], [7.029, 6.685, 14.94], [7.231, 6.204, 19.271], [9.265, 10.092, 13.912], [4.882, 9.653, 20.582], [0.672, 0.909, 23.725], [8.284, 0.65, 18.41], [1.681, 8.028, 12.537], [9.381, 2.653, 18.578], [6.943, 3.053, 19.353], [1.711, 2.656, 22.876], [0.671, 7.903, 23.723], [8.591, 7.469, 17.026], [1.312, 9.516, 18.9], [4.145, 7.834, 19.024], [0.522, 7.666, 17.45], [2.384, 2.552, 21.03], [3.409, 8.896, 14.392], [8.039, 4.261, 14.591], [8.724, 1.292, 14.98], [4.019, 4.108, 11.699], [9.812, 5.727, 18.765], [7.026, 6.9, 13.154], [3.427, 3.457, 14.05], [9.44, 5.287, 14.065], [7.22, 8.276, 15.963], [3.215, 10.055, 15.748], [8.551, 1.232, 12.41], [3.682, 1.445, 12.408], [4.549, 5.649, 15.936], [7.244, 9.542, 14.524], [8.301, 2.594, 13.74], [4.435, 4.434, 18.869], [1.891, 6.808, 14.888], [10.116, 5.876, 15.602], [2.646, 5.596, 15.948], [3.005, 2.743, 15.62], [0.904, 9.575, 12.307]]}, "run_times": ["melt and quench of 2 cells with the learned potential PET-MAD, 64 runs (165 atoms): 2,608 to 5,691 s each on 4 vCPUs (AMD EPYC, Intel Xeon).", "r²SCAN relaxation, 128 runs (165 atoms): 103 to 816 s each on 16 vCPUs (AMD EPYC, Intel Xeon).", "HSE06 single point, 4 runs (165 atoms): 396 to 759 s each on 16 vCPUs (AMD EPYC)."]}